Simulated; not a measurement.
{"formula": "K4NpO2(SO4)2Cl", "space_group": "P2/c", "property": "relaxed structure and formation energy", "method": {"name": "r²SCAN", "program": "dft", "known_error": "On compounds of Pa to Cm in our tests, with or without rVV10, it missed over 50 measured formation enthalpies by 0.07 to 0.08 eV per atom and 147 volumes by 2.2% on average."}, "notes": ["A learned potential took the relaxation's first steps, and DFT finished it. No distortion of lower symmetry was looked for, except any that an order of spins or orbitals brings, so the crystal may be unstable against one.", "The values with spin–orbit coupling rest on a further run, with no atom moved and the spins started along c. All the others leave it out. With Pa to Cm we haven't tested the coupling's effect on the formation energy against measurement, and it can differ much between functionals and between programs.", "The hull is built from a list of measured and predicted phases of these elements, in the same method. Most of those were relaxed by a learned potential and then loosely by DFT, which in a few left the potential's cell as it was.", "In our tests the cohesive energies of Th to Cm missed by up to 1 eV per atom.", "A label such as K1 counts that element's sites, in the structure's order.", "Our list of phases has no other structure of this formula, so none was compared.", "A partly filled 5f shell has several states in r²SCAN, and a calculation can end in one that is up to 0.1 eV per atom above the lowest, with another gap and another ranking of the magnetic orders.", "The moments on neptunium are the spins alone, without the orbital moment, which opposes the spin and is usually as large or larger. The real moments on neptunium, and their order, may be quite different, or they may vanish.", "Neptunium has no stable isotope, so this crystal is radioactive.", "With spin–orbit coupling a gap in r²SCAN is usually too narrow, so it needn't be nearer the real one than the gap without.", "r²SCAN can choose the wrong magnetic order, or give one to a crystal that really has none."], "caution": "Some of these results are doubtful; see the notes after them.", "values": {"formation_energy_eV_per_atom": -2.277, "energy_above_hull_meV_per_atom": 0, "cohesive_energy_eV_per_atom": 4.69, "band_gap_eV": 1.81, "gap_is_direct": false, "least_direct_gap_eV": 1.84, "density_g_per_cm3": 3.4, "volume_Å3_per_atom": 17.7, "magnetic_order": "ferromagnetic", "kind_of_order_is_decided_in_this_method": false, "net_moment_μB_per_formula_unit": 2.0, "formation_energy_with_spin_orbit_eV_per_atom": -2.277, "band_gap_with_spin_orbit_eV": 1.69, "dimensions_of_bonding": 3, "is_polar": false, "nearest_neighbours_Å": {"S–O": 1.46, "Np–O": 1.83, "K–O": 2.68, "K–Cl": 3.13}, "neighbours": {"K1": "7 O at 2.68 to 3.08 Å and 1 Cl at 3.13 Å", "K2": "6 O (5 at 2.75 to 2.91 and 1 at 3.58 Å) and 2 Cl at 3.17 and 3.20 Å [1 more O at 3.93 Å]", "Np": "8 O (2 at 1.83 and 6 at 2.52 to 2.63 Å, the nearest two 180° apart) [distorted NpO₈ hexagonal bipyramid]", "S": "4 O at 1.46 to 1.51 Å", "Cl": "6 K (2 at 3.13, 2 at 3.17 and 2 at 3.20 Å)", "O1": "1 S at 1.51 Å, 2 Np at 2.56 and 2.63 Å and 1 K at 2.98 Å", "O2": "1 Np at 1.83 Å and 3 K (1 at 2.81, 1 at 2.86 and 1 at 2.89 Å)", "O3": "1 S at 1.47 Å and 4 K (3 at 2.68 to 3.08 and 1 at 3.58 Å)", "O4": "1 S at 1.49 Å, 1 Np at 2.52 Å and 2 K at 2.91 and 3.03 Å", "O5": "1 S at 1.46 Å and 3 K (1 at 2.75, 1 at 2.76 and 1 at 2.89 Å)"}, "shortest_distances_of_other_pairs_Å": {"K–S": 3.45, "K–Np": 3.95}, "lowest_mixture_of_other_formulas": [{"formula": "K2SO4", "space_group": "Pnma", "share_of_atoms": 0.653, "formation_energy_eV_per_atom": -2.047, "structure_is_from": "the Materials Project"}, {"formula": "K2NpO2Cl4", "space_group": "C2/m", "share_of_atoms": 0.125, "formation_energy_eV_per_atom": -2.39, "structure_is_from": "OQMD"}, {"formula": "Np2O5", "space_group": "C2/c", "share_of_atoms": 0.111, "formation_energy_eV_per_atom": -3.315, "structure_is_from": "the Materials Project"}, {"formula": "KNp(SO4)2", "space_group": "P-1", "share_of_atoms": 0.095, "formation_energy_eV_per_atom": -2.196}, {"formula": "NpO2(SO4)", "space_group": "P2_1/c", "share_of_atoms": 0.016, "formation_energy_eV_per_atom": -2.226, "structure_is_by_analogy": true}], "energy_above_that_mixture_meV_per_atom": -29}, "structure": {"cell": {"a": 10.042, "b": 4.526, "c": 15.533, "beta": 115.49}, "sites": [["K", "4g", 0.1659, 0.2341, 0.1067], ["K", "4g", 0.4351, 0.2293, 0.8712], ["Np", "2e", 0, 0.7405, 0.25], ["S", "4g", 0.2033, 0.3468, 0.4319], ["Cl", "2f", 0.5, 0.266, 0.25], ["O", "4g", 0.0847, 0.2322, 0.3389], ["O", "4g", 0.154, 0.261, 0.717], ["O", "4g", 0.1709, 0.2566, 0.5114], ["O", "4g", 0.1892, 0.3254, 0.9202], ["O", "4g", 0.3497, 0.2529, 0.4439]], "relaxed_in": "r²SCAN", "before_relaxation": {"source": "a calculated one from the Materials Project", "space_group": "P2/c", "cell": {"a": 10.238, "b": 4.582, "c": 15.729, "beta": 115.95}, "sites": [["K", "4g", 0.1676, 0.2358, 0.1065], ["K", "4g", 0.4348, 0.2282, 0.8699], ["Np", "2e", 0, 0.7382, 0.25], ["S", "4g", 0.2042, 0.3433, 0.4311], ["Cl", "2f", 0.5, 0.267, 0.25], ["O", "4g", 0.0862, 0.2287, 0.3381], ["O", "4g", 0.1508, 0.2612, 0.7151], ["O", "4g", 0.1728, 0.2549, 0.5105], ["O", "4g", 0.1894, 0.3307, 0.9187], ["O", "4g", 0.3496, 0.2506, 0.4441]]}}, "notes_on_the_results": {"notes": ["The lowest orders that were compared lie within 1 meV per magnetic atom of each other, so in this method the crystal would order only below about 10 K, if at all, unless other pairs of spins couple more strongly.", "Through its 8 O, Np shares edges with 2 Np and 2 S, and corners with 2 S. Through its 4 O, S shares an edge with 1 Np, and a corner with 1 Np. That count leaves out K and Cl.", "The formation energy is relative to bcc K, α-Np, orthorhombic S₈, Cl₂ molecules and O₂ molecules.", "The relaxed crystal is itself among the listed phases, one from the Materials Project, and the Materials Project or the COD lists a sample in its space group.", "The magnetic order is undecided, since the lowest states are too close to rank with confidence.", "The band gap is indirect, from the zone-boundary point k = (0, 0.5, 0) to Γ. Both edges of the gap belong to the majority spin. The least direct gap within one spin lies at the zone-boundary point k = (0, 0.5, 0). r²SCAN puts the filled 5f levels of neptunium too high and the empty ones too low, so the real gap may be much wider than r²SCAN's, as it was by 1.5 to 2 eV in our tests of three dioxides. Here k is in the reciprocal axes of the conventional cell.", "A run with spin–orbit coupling can settle in several states, so it was started both afresh and from the saved density of a run without the coupling. The start from the density gives the values with the coupling, since it ended 21 meV per Np atom below the fresh start, which had a gap of 1.60 eV. These starts can't rule out a still lower state. Each run that read the density was on the DFT code, and its time includes a repeat of the run that saved it."]}, "run_times": {"relaxation_and_ground_state": ["The learned potential PET-OMat, first guess at the structure, which DFT may not use (36 atoms): 8 s on 4 vCPUs (Intel Xeon).", "r²SCAN single point, 27 runs (spin-polarised): from 39 s (36 atoms, 24 k-points, light settings) to 7.3 min (72 atoms, 15 k-points, light settings) on 16 vCPUs (AMD EPYC), summing to 57 min.", "r²SCAN single point (36 atoms, 18 k-points, light settings): 28 s on 4 vCPUs (AMD EPYC).", "r²SCAN relaxation (36 atoms, 16 k-points, spin-polarised, 11 steps): 4.3 min on 16 vCPUs (AMD EPYC).", "r²SCAN single point with band energies, 3 runs (36 atoms, spin-polarised): from 42 s (15 k-points, bands at 12 k-points) to 2.3 min (60 k-points, bands at 55 k-points) on 16 vCPUs (AMD EPYC), summing to 4.9 min.", "r²SCAN+SOC single point with band energies, 4 runs (36 atoms, 15 k-points): from 4.9 min (bands at 12 k-points) to 88 min (with a search for the band edges over many further k-points) on 16 vCPUs, summing to 2.8 h.", "Together these used 62 vCPU-hours."]}}